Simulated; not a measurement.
{"formula": "IrV3O9", "space_group": "C2/c", "property": "point defect", "of": {"defect": "interstitial H"}, "method": {"name": "HSE06 supercell at one k-point, with the atoms held where r²SCAN left them after a search in PBEsol, and corrected for its size", "program": "VASP 6.6.1, with our DFT code for the band gap and the permittivities, and pydefect 0.10.1 for the correction"}, "notes": ["Charges from +1 to −1 were calculated, in a supercell of 78 atoms whose images lie 10.1 Å apart. There, at one mean-value k-point, away from Γ, VASP relaxed twelve defect structures with PBEsol, and then, with r²SCAN, the best at each charge that the defect held. A relaxation stops, often at its first step in the second functional, once it is predicted to gain under 4 meV more in the first or 8 meV in the second, and that gain is counted. One that runs out of steps may have up to 50 meV left. The size correction (after Kumagai and Oba) uses a static permittivity of 10.7 to 13.1 by axis.", "Only its likeliest places were calculated, so a lower one may have been missed. Only the nearest neighbours are listed, so longer bonds may be left out."], "caution": "Some of these results are doubtful; see the notes after them.", "values": {"host_band_gap_eV": 1.67, "stable_charges": [1, 0], "transition_levels": [{"charges": "+1/0", "above_valence_band_eV": 0.56, "below_conduction_band_eV": 1.11}]}, "structure": {"cell": {"a": 14.072, "b": 6.981, "c": 10.053, "beta": 126}, "sites": [["Ir", "4c", 0.25, 0.25, 0], ["V", "4e", 0, 0.4746, 0.25], ["V", "8f", 0.1221, 0.1002, 0.1814], ["O", "4a", 0, 0, 0], ["O", "8f", 0.0732, 0.327, 0.1953], ["O", "8f", 0.1026, 0.3922, 0.9095], ["O", "8f", 0.1619, 0.0392, 0.8418], ["O", "8f", 0.2314, 0.1254, 0.1613]], "relaxed_in": "r²SCAN", "starting_structure": "a calculated one from the Alexandria database"}, "ground_state": {"method": "r²SCAN", "program": "our DFT code", "energy_above_hull_meV_per_atom": 4, "magnetic_order": "none"}, "notes_on_the_results": {"notes": ["VASP then ran HSE06 on two of the defect's structures and on the perfect cell, with the atoms held. Those are the states that were stable in r²SCAN or might become so, and the hybrid hasn't tested any other charge. The valence-band top is the perfect cell's highest level, moved by r²SCAN's step from its k-point to the true top, and the gap of 1.7 eV is HSE06's by our DFT code. These values leave out spin–orbit coupling, which narrows the ground state's gap by 0.07 eV.", "As the Fermi level rises through the gap, the defect's charge goes from +1 to 0. (+1/0) lies 0.56 eV above the valence-band top and 1.11 eV below the conduction-band bottom. No negative state was found to be stable in the gap.", "Counting from the valence-band top, the study from r²SCAN's energies, in the same gap, has (+1/0) at 0.82 eV.", "At a charge of +1, it has 1 O at 1.00 Å. At a charge of 0, with one unpaired electron and 71% of the atoms' spin on one V, it has 1 O at 1.00 Å.", "At a charge of 0, HSE06 leaves a force of 1.4 eV/Å, net of any in the perfect cell, on an atom, so that state might gain up to some tenths of an eV by relaxing.", "The remaining notes are on the crystal's structure and ground state.", "In our tests on compounds of Rh, Ir, Pd, Pt or Au with oxygen or a halogen, so narrow a gap in r²SCAN was typically 45 to 65% narrower than HSE06's, which may itself be too wide."], "on_the_method": {"known_error": "This sort of defect wasn't checked systematically, but donors' levels deeper than 0.1 eV were 0.3 eV from measured ones on average, and anion vacancies' 0.5 eV."}}, "run_times": {"this_property": ["Our DFT code, r²SCAN single point (26 atoms, 30 k-points): 15 s on 4 vCPUs (Intel Xeon).", "Our DFT code, HSE06 single point with band energies (26 atoms, 45 k-points, bands at 3 k-points): 7.9 min on 16 vCPUs (Intel Xeon).", "Our DFT code, r²SCAN single point with band energies (26 atoms, 60 k-points, bands at 4 k-points): 13 s on 16 vCPUs (Intel Xeon).", "Our DFT code, r²SCAN DFPT Γ-point phonons, permittivity and Born charges with their ground state (26 atoms, 60 k-points, further k-points of its own for the field's response): 5.2 min on 16 vCPUs (Intel Xeon).", "pydefect, finite-size charge corrections, 13 runs: 2 to 3 s each on 4 vCPUs (AMD EPYC), summing to 30 s.", "Its runs, timed or not, include those on the perfect crystal, and the semilocal search for the defect's structures."]}}